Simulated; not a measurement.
{"formula": "VCo5Ni6", "space_group": "Immm", "property": "orbital make-up of the electronic states", "method": {"name": "r²SCAN, with Löwdin's projections of the states", "program": "our DFT code", "known_error": "In our tests on 61 crystals, our DFT code and VASP agreed within 0.05 eV on a centre and 1 point on a share nine times in ten, but another choice of orbitals often changes a share by 10 to 60% of itself, and typically moves a centre by 0.1 eV, or by 0.3 for an early metal's d and 0.7 for a metal's p."}, "notes": ["Our DFT code projects the states on free atoms' orbitals, made orthogonal by Löwdin's method, and our own script averages over energy, so counts and shares are approximate.", "A shell's centre is the mean energy of the middle 80% of its filled states, over all its element's atoms, and its marks are the means around their 10% and 90% points. Its count includes its share of the bonds, so a formally empty shell has one too.", "Energies are from the Fermi level, and states are counted down to −12 eV, or −17 for V 3d. A shell may have gaps between its marks, so its centre is a mean and needn't be a level. Weight in a distant band can pull a mark far out, and the centre too.", "Densities of states are of both spins, and are converged to about 5%, except beside narrow peaks and in dips. Those at the Fermi level are averaged over about 0.1 eV, so beside a steep edge they take in its tail.", "The rest of the states lies in shells that aren't named, such as most elements' outer s, or in no orbital, as between the atoms. Most metals' empty p shells aren't projected on, so their neighbours' counts and shares take in part of that weight.", "The remaining notes are on the crystal's structure and ground state.", "r²SCAN puts the magnetic metals Cr, Fe and Co too low in energy beside many of their compounds, so one that has been made can seem unstable, most of all where that element is among its competing phases.", "r²SCAN can give a metal moments that are too large, or that the real one lacks, and can choose the wrong order."], "structure": {"cell": {"a": 3.381, "b": 7.243, "c": 10.58}, "sites": [["V", "2a", 0, 0, 0], ["Co", "2d", 0.5, 0, 0.5], ["Co", "4i", 0, 0, 0.3358], ["Co", "4j", 0.5, 0, 0.1686], ["Ni", "4h", 0, 0.2504, 0.5], ["Ni", "8l", 0, 0.2496, 0.1673]], "relaxed_in": "r²SCAN", "starting_structure": "a calculated one from the Alexandria database"}, "values": {"filled_shells": {"V 3d": {"electrons_per_atom": 4.0, "centre_eV": -2.71, "lower_mark_eV": -4.9, "upper_mark_eV": -0.5}, "Co 3d": {"electrons_per_atom": 7.7, "centre_eV": -2.97, "lower_mark_eV": -5.0, "upper_mark_eV": -0.9}, "Ni 3d": {"electrons_per_atom": 8.8, "centre_eV": -2.43, "lower_mark_eV": -4.4, "upper_mark_eV": -1.0}}, "states_at_the_fermi_level_per_eV_per_atom": 0.68, "mean_states_per_eV_per_atom_in_ranges_from_the_fermi_level": {"−1.5 to 0 eV": 1.27, "−0.3 to 0 eV": 0.74, "0 to 0.3 eV": 0.71, "0 to 1.5 eV": 1.09}, "shares_at_the_fermi_level_percent": {"Co 3d": 45, "Ni 3d": 32, "V 3d": 12, "the rest": 11}, "states_at_the_fermi_level_per_eV_per_atom_of_its_element": {"V 3d": 0.98, "Co 3d": 0.74, "Ni 3d": 0.44}}, "ground_state": {"method": "r²SCAN", "program": "our DFT code", "energy_above_hull_meV_per_atom": 49, "magnetic_order": "ferrimagnetic"}, "notes_on_the_results": {"notes": ["Within 1.5 eV of the Fermi level the density of states, per eV and atom and averaged over about 0.1 eV, is highest (2.54) at the lower end of that range. Within 1.5 eV of the Fermi level it is lowest (0.60) at the upper end of that range."]}, "run_times": {"this_property": ["Our DFT code, r²SCAN single point with density of states (12 atoms, 12×12×12 k-mesh, 21×21×21 k-mesh for the density of states, spin-polarised): 3.2 min on 16 vCPUs (AMD EPYC)."]}}